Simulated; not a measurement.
{"formula": "Y2CoAgC", "space_group": "P4/mmm", "property": "magnetic moments under pressure", "method": {"name": "r²SCAN, from cells of slightly less and more volume with the shape and atoms relaxed, at 0 K", "program": "dft", "known_error": "In our tests of r²SCAN on three strongly magnetic metals, the net moment's fall with pressure was within 12% of the measured one in two of them, but three times too small in YFe₂, and in 29 crystals whose d ln m/d ln V was 1 or more, another meta-GGA found no magnetic order in half, and typically differed by a factor of two in the rest."}, "notes": ["The remaining notes are on the crystal's structure and ground state.", "r²SCAN can give a metal moments that are too large, or that the real one lacks, and can choose the wrong order."], "structure": {"cell": {"a": 5.019, "c": 3.637}, "sites": [["Y", "2e", 0, 0.5, 0.5], ["Co", "1a", 0, 0, 0], ["Ag", "1c", 0.5, 0.5, 0], ["C", "1b", 0, 0, 0.5]], "relaxed_in": "r²SCAN", "starting_structure": "a calculated one from the Open Quantum Materials Database"}, "values": {"log_moment_slope_with_log_volume": 3.29, "hydrostatic_bulk_modulus_GPa": 104}, "ground_state": {"method": "r²SCAN", "program": "dft", "energy_above_hull_meV_per_atom": 0, "magnetic_order": "antiferromagnetic"}, "notes_on_the_results": {"notes": ["With 2% less and more volume (steps of 0.02 in ln V), and the shape and atoms relaxed, in the same magnetic order, the pressure changes by +2.16 and −1.99 GPa, which is a bulk modulus of 104 GPa. Each 1% of volume changes a by 0.37% and c by 0.26%.", "The integral of the spin density's size, which is 0.28 μB per atom, changes by −6.97% when squeezed and by +6.20% when stretched, so d ln m/d ln V is 3.29."]}, "run_times": {"this_property": ["r²SCAN relaxation in a fixed cell, 5 runs (10 atoms, 490 k-points, spin-polarised, 1 step): 11 to 18 s each on 16 vCPUs (AMD EPYC), summing to 70 s."]}}